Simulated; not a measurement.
{"formula": "BaAl(BO3)F2", "space_group": "P-62c", "property": "point defect", "of": {"defect": "Eu on Ba's site"}, "method": {"name": "r²SCAN supercell at one k-point, searched from several starting structures in PBEsol, relaxed in VASP, given its energies by single points in our DFT code, corrected for its size, and set against HSE06's band edges", "program": "VASP 6.6.1 for the supercells' structures, with our DFT code for their energies, our DFT code for the band edges and the permittivity, and pydefect 0.10.1 for the correction", "known_error": "Levels of a 4f shell weren't checked against measurement, but in r²SCAN Eu's lay 1.1 and 2.9 eV nearer the valence band, in two crystals, than an empirical model of spectra puts them; formation energies were 0.5 eV off for Schottky and Frenkel pairs, nearly all in halides, and a like calculation of neutral oxygen vacancies was 0.8 eV off. All those tests but the oxygen vacancies' had VASP's energies for the supercells, and not our DFT code's. The cells weren't relaxed again in our DFT code, which would usually change the energies only slightly. A capture's relaxation and emission peak are more sensitive to that."}, "notes": ["Charges from +3 to −1 were calculated, in a supercell of 64 atoms whose images lie 9.8 Å apart. There, at one mean-value k-point, away from Γ, VASP relaxed 17 defect structures with PBEsol, and then, with r²SCAN, the best at each charge that the defect held. A relaxation stops, often at its first step in the second functional, once it is predicted to gain under 4 meV more in the first or 8 meV in the second, and that gain is counted. One that runs out of steps may have up to 50 meV left. The size correction (after Kumagai and Oba) uses a static permittivity of 8.7 to 9.3 by axis.", "Where Eu has a partly filled d or f shell, its levels are less sure, since r²SCAN misplaces such a shell. Spin–orbit coupling is left out, though it is strong in the f shell of Eu.", "Each charge's spin was set by Hund's rule. Only the nearest neighbours are listed, so longer bonds may be left out. HSE06 often makes so wide a gap too narrow, by a few tenths of an eV or, in the widest, by over 2 eV, so levels may lie further from one edge or both than is given, and one just inside the true gap may be missed. The edges' error also passes into the formation energies of charged states, and of those with a shallow or localised carrier.", "The remaining notes are on the crystal's structure and ground state.", "The gap in r²SCAN is typically 20 to 30% too narrow, by our tests."], "structure": {"cell": {"a": 4.887, "c": 9.372}, "sites": [["Ba", "2a", 0, 0, 0], ["Al", "2c", "1/3", "2/3", 0.25], ["B", "2d", "2/3", "1/3", 0.25], ["O", "6h", 0.3829, 0.0555, 0.25], ["F", "4f", "1/3", "2/3", 0.0538]], "relaxed_in": "r²SCAN", "starting_structure": "a calculated one from the Materials Project"}, "values": {"host_band_gap_eV": 8.3, "stable_charges": [1, 0], "transition_levels": [{"charges": "+1/0", "above_valence_band_eV": 2.7, "below_conduction_band_eV": 5.6}], "formation_energy_with_fermi_level_at_valence_band_top_eV": {"+1": -2.21, "0": 0.49}, "formation_energy_with_fermi_level_in_mid_gap_eV": 0.49, "growth_for_these_energies": {"favours_the_defect": "most", "chemical_potentials_from_elements_at_0_K_eV": {"Eu": -2.86, "Ba": -3.16}, "in_equilibrium_with": ["solid Al₅O₆(BO₃) from the Materials Project", "solid B₆O from the Materials Project", "solid Eu₅F₁₂ from our own calculations", "solid Al₈O₅(BO₄)(BO₃)₃", "solid EuB₄O₇ from the Materials Project"]}, "unpaired_electrons": {"+1": 6, "0": 7}, "capture_of_a_carrier": {"charge_before": 1, "captures": "electron", "zero_phonon_line_eV": 5.6, "relaxation_energy_eV": 1.05, "mean_phonon_energy_meV": 58, "huang_rhys_factor": 18.1, "classical_barrier_to_nonradiative_capture_eV": 4.93, "emission_peak_if_radiative_eV": 4.55, "emission_width_at_300_K_eV": 0.65}}, "ground_state": {"method": "r²SCAN", "program": "our DFT code", "energy_above_hull_meV_per_atom": 0, "magnetic_order": "none"}, "notes_on_the_results": {"notes": ["Aligned by the mean electrostatic potential, HSE06's valence-band top lies 0.91 eV below r²SCAN's, and its conduction-band bottom 0.21 eV above r²SCAN's, whose gap is 7.18 eV with the supercell's settings. Unless it is said below, a deep level stays put while those edges move, so its depth changes by that edge's shift.", "The formation energies and levels are from single points in our DFT code with r²SCAN, at the same k-point, on the structures that VASP relaxed: the perfect cell's and the defect's at charges of +1 and 0. The elements' energies are our DFT code's too, as the chemical potentials are. The structures, the spins, the orbitals that decide which states count and the relaxation that follows a capture are VASP's. So are r²SCAN's own gap and band edges above, and the energy by which the perfect crystal traps a carrier, which therefore compares only roughly with the energies here. Any other structure's energy is VASP's, plus the two codes' difference at the nearest of those charges.", "At a charge of +1, with six unpaired electrons and 96% of the atoms' spin on one Eu, it has 6 F at 2.55 to 2.66 Å and 6 O at 2.77 to 2.85 Å, where Ba had 6 F at 2.87 Å and 6 O at 2.93 Å. At a charge of 0, with seven unpaired electrons and 99% of the atoms' spin on one Eu, it has 6 F at 2.80 Å and 6 O at 2.87 Å, where Ba had 6 F at 2.87 Å and 6 O at 2.93 Å.", "At a charge of +1 the defect can capture an electron from the conduction-band bottom, which frees 5.60 eV. The atoms then move, by 2.8 amu^½ Å in mass-weighted distance, and give 1.05 eV to phonons, so the emission peaks at 4.55 eV. Of that relaxation, 0.54 eV is the correction for the cell's size, mostly for the ions' polarisation beyond it. The motion and its forces are only those within the cell. By the forces that set off that motion, the phonons' mean energy is 58 meV, and so the Huang–Rhys factor is 18. That makes the band 0.58 eV wide at half its height in the cold, and 0.65 eV at 300 K. The two states' parabolas cross 4.9 eV up, which is the classical barrier to capture without light. Any error in HSE06's gap passes into these energies. Stiff modes rule the phonons' mean energy, so the Huang–Rhys factor is a lower bound. This isn't the light of a transition within Eu's own d or f shells, which wasn't calculated. The electron is taken from its band's edge, though by this method it first traps itself in this crystal, by 1.10 eV, which would lower the zero-phonon line by as much. In our tests in GaN, this method's emission peaks were 0.15 to 0.9 eV too low.", "F₂ and O₂ are taken as no richer than at 1000 K and 1 bar, and all else is at 0 K. With the Fermi level less than 2.21 eV above the valence-band top its energy is below zero, so it would form until it had pushed the Fermi level back."]}, "run_times": {"this_property": ["Our DFT code, r²SCAN single point (16 atoms, 75 k-points): 14 s on 4 vCPUs (Intel Xeon).", "Our DFT code, HSE06 single point with band energies (16 atoms, 32 k-points, bands at 2 k-points): 30 s on 16 vCPUs (Intel Xeon).", "Our DFT code, r²SCAN single point with band energies (16 atoms, 108 k-points, bands at 4 k-points): 19 s on 4 vCPUs (Intel Xeon).", "Our DFT code, r²SCAN DFPT Γ-point phonons, permittivity and Born charges with their ground state (16 atoms, 75 k-points, further k-points of its own for the field's response): 27 s on 16 vCPUs (AMD EPYC).", "pydefect, finite-size charge corrections, 19 runs: 1 to 3 s each on 4 vCPUs, summing to 39 s.", "Our DFT code, r²SCAN single point, 3 runs (64 atoms, 1 k-point): from 24 s to 1.9 min (spin-polarised, charged cell) on 4 vCPUs (Intel Xeon), summing to 3.5 min.", "Its runs, timed or not, include those on the perfect crystal, and any on an element, but not those behind its hull of competing phases."]}}